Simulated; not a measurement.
{"formula": "BaCa2Te3", "space_group": "P-3m1", "property": "surface energy and band edges", "of": {"face": "(1 0 -1 1)", "termination": "half a plane of Te, with Ca at 0.67 Å, Te at 1.35 Å and Ba at 1.89 Å beneath it as cut"}, "method": {"name": "r²SCAN+rVV10 on a slab, with HSE06 for the band edges that are marked so", "program": "dft", "known_error": "In our tests on ten faces, ionisation energies were on average 0.4 eV off in HSE06 and 0.8 in r²SCAN, and up to 1.1 and 1.7 too low (MgO), and seven faces' affinities 0.3 and 0.4 eV off on average, and up to 0.9 and 1.2; the surface energy is untested."}, "notes": ["The cut leaves half of one plane on each side, and a face that ends in a whole plane can have very different values.", "The cut breaks 8.9 Ca–Te (3.21 to 3.22 Å) and 3.6 Ba–Te (3.44 Å) bonds per nm², for the two new faces together.", "The slab is bare and stoichiometric. A learned potential (PET-OMat) chose its cut and starting positions, from which r²SCAN+rVV10 relaxed it, with its middle held. A reconstruction may have been missed.", "The remaining notes are on the crystal's structure and ground state.", "The gap in r²SCAN+rVV10 is typically 20 to 30% too narrow, by our tests.", "With spin–orbit coupling a gap in r²SCAN+rVV10 is usually too narrow, so it needn't be nearer the real one than the gap without."], "structure": {"cell": {"a": 4.638, "c": 11.419}, "sites": [["Ba", "1a", 0, 0, 0], ["Ca", "2d", "1/3", "2/3", 0.3439], ["Te", "1b", 0, 0, 0.5], ["Te", "2d", "1/3", "2/3", 0.8104]], "relaxed_in": "r²SCAN+rVV10", "starting_structure": "a calculated one from the Alexandria database", "slab": {"atoms": 72, "thickness_A": 22.7, "surface_cell": {"a": 9.28, "b": 12.33, "gamma": 79.2}}}, "values": {"surface_energy_J_per_m2": 0.6, "ionisation_energy_eV": 4.92, "electron_affinity_eV": 3.19, "ionisation_energy_hse06_eV": 5.12, "electron_affinity_hse06_eV": 3.0, "gap_at_face_eV": 1.73, "tensile_surface_stress_averaged_over_directions_N_per_m": 0.1, "outer_atoms_move_out_from_slab_middle_A": {"Te": -0.07}}, "ground_state": {"method": "r²SCAN+rVV10", "program": "dft", "energy_above_hull_meV_per_atom": 25, "magnetic_order": "none"}, "notes_on_the_results": {"notes": ["The values leave out spin–orbit coupling, which takes the crystal's gap from 1.73 to 1.48 eV, and can move both band edges.", "Another cut of this face gives 0.59 J/m²."]}, "run_times": {"this_property": ["The learned potential PET-OMat, first guess at the structure, which DFT may not use (6 atoms): 9 s on 4 vCPUs (Intel Xeon).", "The learned potential PET-OMat, screening and relaxations of candidate slabs, 3 runs (at most 128 atoms): from 44 s (1 face) to 2.2 min (13 faces) on 16 vCPUs, summing to 4.0 min.", "r²SCAN+rVV10 relaxation in a fixed cell, 10 runs (cell with vacuum): from 22 s (24 atoms, 8 k-points, 4 steps) to 85 s (72 atoms, 4 k-points, 5 steps) on 16 vCPUs, summing to 8.8 min.", "r²SCAN+rVV10 single point, 13 runs (cell with vacuum): from 16 s (48 atoms, 2 k-points) to 66 s (72 atoms, 6 k-points) on 16 vCPUs, summing to 7.5 min.", "r²SCAN+rVV10 single point, 6 runs: from 5 s (6 atoms, 60 k-points) to 21 s (24 atoms, 6 k-points, cell with vacuum) on 4 vCPUs (AMD EPYC), summing to 65 s.", "r²SCAN+rVV10 single point with band energies, 5 runs (cell with vacuum): from 52 s (36 atoms, 10 k-points, bands at 18 k-points) to 2.9 min (72 atoms, 6 k-points, bands at 14 k-points) on 16 vCPUs, summing to 10 min.", "r²SCAN+rVV10 single point with band energies (6 atoms, 50 k-points, bands at 1 k-point): 4 s on 4 vCPUs (AMD EPYC).", "HSE06 single point with band energies (6 atoms, 50 k-points, bands at 1 k-point): 10 s on 16 vCPUs (AMD EPYC).", "HSE06 single point, 5 runs (cell with vacuum): from 44 s (24 atoms, 6 k-points) to 2.9 min (48 atoms, 4 k-points) on 16 vCPUs, summing to 7.2 min.", "Together these used 10 vCPU-hours.", "These runs were for 5 cuts of its faces together."]}}